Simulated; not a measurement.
{"formula": "Cu2CoSnSe4", "space_group": "I-42m", "property": "surface energy and band edges", "of": {"face": "(1 1 2)", "terminations": ["0.5 Se (out of 3 Se), with Cu2CoSn at 2.41 Å beneath it as cut", "2.5 Se (out of 3 Se), with Se at 0.19 Å beneath it as cut"]}, "method": {"name": "r²SCAN on a slab, with HSE06 for the band edges that are marked so", "program": "dft", "known_error": "Magnets with a gap are untested, and on ten faces of other crystals ionisation energies were on average 0.8 eV too low in r²SCAN and 0.4 eV off in HSE06, and up to 1.7 and 1.1 too low."}, "notes": ["Those differ slightly, which adds to the error of any difference between the runs, and can by itself fail a check.", "The slab was started in the crystal's magnetic order, and no other was tried at the face.", "The band edges given are the crystal's own.", "The surface stress is rough: in our test on one face of a metal, it went from 0.8 to 1.9 N/m with the mesh and the thickness.", "The moments are sizes, for each element's outermost atoms, however deep those lie. Each is within a sphere whose radius is about 0.4 of its atom's shortest bond, so a change in that bond at the face changes the value by that alone.", "The cut shares one plane's atoms unevenly between the two sides, and a face that ends in a whole plane can have very different values.", "The cut breaks 5.4 Cu–Se (2.40 Å), 2.7 Sn–Se (2.59 Å) and 0.9 Co–Se (2.41 Å) bonds per nm², for the two new faces together.", "The slab's two sides differ, so its energy and stress are their means, and any pair of numbers is in the order of the terminations.", "The slab's atoms weren't shaken in DFT, so any distortion that orders the orbitals at the face may have been missed. In our tests with a U on six faces whose ions have a choice of orbitals, shaking lowered two surface energies, by 12 and 23%.", "The slab is bare and stoichiometric. A learned potential (PET-OMat) chose its cut and starting positions, from which r²SCAN relaxed it, with its middle held. A reconstruction may have been missed.", "The values leave out spin–orbit coupling.", "The remaining notes are on the crystal's structure and ground state.", "r²SCAN can choose the wrong magnetic order, or give one to a crystal that really has none."], "caution": "Some of these results are doubtful; see the notes after them.", "values": {"mean_surface_energy_J_per_m2": 0.55, "ionisation_energy_eV": [4.85, 5.85], "electron_affinity_eV": [4.48, 5.47], "ionisation_energy_hse06_eV": [5.26, 6.26], "electron_affinity_hse06_eV": [4.22, 5.22], "work_function_eV": [4.79, 5.78], "mean_tensile_surface_stress_averaged_over_directions_N_per_m": 0.4, "outer_atoms_move_out_from_slab_middle_A": [{"Se": -0.47}, {"Se": {"least": -0.12, "greatest": 0.09}}], "moment_within_spheres_of_topmost_atoms_μB": [{"Co": 2.23}, {"Co": 2.25}], "their_moment_within_spheres_in_the_crystal_μB": [{"Co": 2.27}, {"Co": 2.27}]}, "structure": {"cell": {"a": 5.667, "c": 11.283}, "sites": [["Cu", "4d", 0, 0.5, 0.25], ["Co", "2a", 0, 0, 0], ["Sn", "2b", 0, 0, 0.5], ["Se", "8i", 0.2359, 0.2359, 0.1328]], "relaxed_in": "r²SCAN", "starting_structure": "a measured one from the Crystallography Open Database", "slab": {"atoms": 96, "thickness_A": 19.6, "surface_cell": {"a": 10.59, "b": 10.59, "gamma": 81.6}}}, "ground_state": {"method": "r²SCAN", "program": "dft", "energy_above_hull_meV_per_atom": 0, "magnetic_order": "antiferromagnetic"}, "notes_on_the_results": {"notes": ["Relaxing forms new Sn–Se bonds of 2.56 Å in place of severed ones.", "It moves Se atoms by up to 1.8 Å, so the values are of a face that has rearranged, and may no longer end as it was cut.", "The slab has no gap. That may be because its faces have states of their own or charge passes between them, but also because its d or f electrons have filled other orbitals than in the crystal, so all its values are doubtful.", "HSE06 was run on a mesh that is coarse for a slab with no gap, so its band edges are less sure.", "Another cut of this face, which the learned potential puts about as low or lower, wasn't calculated to the end or failed a check.", "The remaining notes are on the crystal's structure and ground state.", "Without a U, the gap in r²SCAN of a compound with moments on an open d shell can be several times too narrow."]}, "run_times": {"this_property": ["The learned potential PET-OMat, first guess at the structure, which DFT may not use (16 atoms): 10 s on 4 vCPUs (AMD EPYC).", "The learned potential PET-OMat, screening and relaxations of candidate slabs, 3 runs (at most 96 atoms): from 64 s (1 face) to 3.9 min (13 faces) on 16 vCPUs, summing to 6.7 min.", "r²SCAN relaxation in a fixed cell, 6 runs (spin-polarised, cell with vacuum): from 55 s (32 atoms, 8 k-points, 4 steps) to 17 min (64 atoms, 9 k-points, 8 steps) on 16 vCPUs (AMD EPYC), summing to 45 min.", "r²SCAN relaxation in a fixed cell (80 atoms, 18 k-points, spin-polarised, cell with vacuum, 4 steps): 5.3 min on 32 vCPUs (AMD EPYC).", "r²SCAN single point, 13 runs (spin-polarised): from 26 s (32 atoms, 6 k-points, cell with vacuum) to 16 min (48 atoms, 40 k-points, cell with vacuum) on 16 vCPUs (AMD EPYC), summing to 57 min.", "r²SCAN single point, 4 runs (spin-polarised, cell with vacuum): from 10 min (64 atoms, 36 k-points) to 22 min (80 atoms, 40 k-points) on 32 vCPUs, summing to 63 min.", "r²SCAN single point with band energies, 2 runs (spin-polarised): 24 s (16 atoms, 64 k-points, bands at 1 k-point) and 3.9 min (48 atoms, 15 k-points, bands at 18 k-points, cell with vacuum) on 16 vCPUs (AMD EPYC).", "r²SCAN single point with band energies (16 atoms, 25 k-points, bands at 1 k-point, spin-polarised): 21 s on 4 vCPUs (AMD EPYC).", "HSE06 single point with band energies (16 atoms, 25 k-points, bands at 6 k-points, spin-polarised): 3.0 min on 16 vCPUs (AMD EPYC).", "HSE06 single point (32 atoms, 6 k-points, spin-polarised, cell with vacuum): 5.8 min on 16 vCPUs (AMD EPYC).", "HSE06 single point (64 atoms, 4 k-points, spin-polarised, cell with vacuum): 13 min on 32 vCPUs (Intel Xeon).", "HSE06 single point, with its SCF unconverged (48 atoms, 6 k-points, spin-polarised, cell with vacuum): 16 min on 32 vCPUs (AMD EPYC).", "HSE06 single point, unfinished (48 atoms, 6 k-points, spin-polarised, cell with vacuum): 13 h on 32 vCPUs (AMD EPYC).", "r²SCAN single point (96 atoms, 36 k-points, spin-polarised, cell with vacuum): 5.2 h on 32 vCPUs (Intel Xeon).", "r²SCAN relaxation in a fixed cell (96 atoms, 16 k-points, spin-polarised, cell with vacuum, 6 steps): 15 min on 32 vCPUs (AMD EPYC).", "r²SCAN single point (96 atoms, 36 k-points, spin-polarised, cell with vacuum): 44 min on 32 vCPUs (Intel Xeon).", "r²SCAN single point (64 atoms, 4 k-points, spin-polarised, cell with vacuum): 3.2 min on 16 vCPUs (AMD EPYC).", "Together these used 684 vCPU-hours.", "These runs were for 4 cuts of its faces together."]}}